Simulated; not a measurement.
{"formula": "Si2(CN2)N2", "space_group": "Aea2", "property": "point defect", "of": {"defect": "Si vacancy"}, "method": {"name": "r²SCAN supercell at one k-point, searched from several starting structures in PBEsol, corrected for its size, and set against HSE06's band edges, with the energies of the states that are stable or nearly so from a larger supercell of 168 atoms", "program": "VASP 6.6.1, with our DFT code for the band edges and the permittivity, and pydefect 0.10.1 for the correction", "known_error": "This sort of defect wasn't checked systematically, but donors' levels deeper than 0.1 eV were 0.4 eV from measured ones on average, and anion vacancies' 0.6 eV, and localised holes were up to 0.8 eV too deep; formation energies were 0.5 eV off for Schottky and Frenkel pairs, nearly all in halides, and a like calculation of neutral oxygen vacancies was 0.8 eV off; those tests had no larger supercell."}, "notes": ["Charges from +2 to −4 were calculated, in a supercell of 84 atoms whose images lie 10.9 Å apart. There, at one mean-value k-point, away from Γ, VASP relaxed 61 defect structures with PBEsol, and then, with r²SCAN, the best at each charge that the defect held. A relaxation stops, often at its first step in the second functional, once it is predicted to gain under 4 meV more in the first or 8 meV in the second, and that gain is counted. One that runs out of steps may have up to 50 meV left. The size correction (after Kumagai and Oba) uses a static permittivity of 4.9 to 8.8 by axis.", "At a charge of −2 or above, the vacancy's holes can bond the anions around it in many ways. So further starting structures brought those anions together, or moved one towards the empty site. The most promising new structures, if any, were also relaxed in r²SCAN, and count where it finds them clearly lower. A still lower one isn't ruled out.", "The remaining notes are on the crystal's structure and ground state.", "The gap in r²SCAN is typically 20 to 30% too narrow, by our tests."], "caution": "Some of these results are doubtful; see the notes after them.", "structure": {"cell": {"a": 5.469, "b": 13.925, "c": 4.85}, "sites": [["Si", "8b", 0.0971, 0.2023, 0], ["C", "4a", 0, 0, 0.0489], ["N", "8b", 0.0286, 0.0856, 0.0551], ["N", "8b", 0.1257, 0.2281, 0.6543]], "relaxed_in": "r²SCAN", "starting_structure": "a calculated one from the Materials Project"}, "values": {"host_band_gap_eV": 5.77, "stable_charges": [2, 1, 0, -2, -3, -4], "transition_levels": [{"charges": "+2/+1", "above_valence_band_eV": 1.2, "below_conduction_band_eV": 4.57}, {"charges": "+1/0", "above_valence_band_eV": 1.96, "below_conduction_band_eV": 3.81}, {"charges": "0/-2", "above_valence_band_eV": 2.69, "below_conduction_band_eV": 3.08}, {"charges": "-2/-3", "above_valence_band_eV": null, "below_conduction_band_eV": null}, {"charges": "-3/-4", "above_valence_band_eV": 4.33, "below_conduction_band_eV": 1.44, "kind": "hole localised at the defect"}], "formation_energy_with_fermi_level_at_valence_band_top_eV": {"+2": 3.45, "+1": 4.66, "0": 6.62, "-1": 9.54, "-2": 11.99, "-3": 15.51, "-4": 19.84}, "formation_energy_with_fermi_level_in_mid_gap_eV": 6.22, "growth_for_these_energies": {"chemical_potentials_from_elements_at_0_K_eV": {"Si": -2.99}, "in_equilibrium_with": ["the phases into which the crystal would decompose, in its place", "solid Si₃N₄ from the Materials Project"]}, "unpaired_electrons": {"+2": 0, "+1": 1, "0": 0, "-2": 0, "-3": 1, "-4": 0}, "capture_of_a_carrier": {"charge_before": -1, "captures": "hole", "zero_phonon_line_eV": 2.92, "relaxation_energy_eV": 1.05, "mean_phonon_energy_meV": 94, "huang_rhys_factor": null, "classical_barrier_to_nonradiative_capture_eV": 0.84, "emission_peak_if_radiative_eV": 1.87, "emission_width_at_300_K_eV": 0.76}}, "ground_state": {"method": "r²SCAN", "program": "our DFT code", "energy_above_hull_meV_per_atom": 85, "magnetic_order": "none"}, "notes_on_the_results": {"notes": ["Aligned by the mean electrostatic potential, HSE06's valence-band top lies 0.60 eV below r²SCAN's, and its conduction-band bottom 0.24 eV above r²SCAN's, whose gap is 4.93 eV with the supercell's settings. Unless it is said below, a deep level stays put while those edges move, so its depth changes by that edge's shift.", "With r²SCAN, VASP also relaxed the states that are stable or nearly so in a larger supercell, of 168 atoms whose images lie 13.9 Å apart, and corrected them likewise. That changed their energies by +0.07 eV at +2, +0.03 eV at +1, −0.02 eV at 0, −0.02 eV at −1, −0.17 eV at −2, +0.10 eV at −3 with the hole trapped and +0.24 eV at −4. The results include those changes, while the structures, the relaxation that follows a capture and any other state's energy are the first cell's. Counting from the valence-band top, the first cell alone gave (+2/+1) at 1.24 eV; (+1/0) at 2.01 eV; (0/−2) at 2.76 eV; (−2/−3) unsettled at 3.26 eV; (−3/−4) at 4.19 eV. A still larger cell might move (−3/−4) and the formation energy by up to as much again, either way.", "The level (0/−2) takes more than one electron at once (negative U), and there the charge −1 lies 0.23 eV higher. The level (−2/−3) isn't settled, since if the localised hole comes out too deep, it comes out too near the valence band. The crossing (−2/−4) doesn't depend on that, and lies 3.92 eV above the valence-band top. At the level (−3/−4) the hole is localised on and around one N (one with 1 C neighbour). Its energy is taken from the orbital that it empties, in the distorted cell with that orbital filled, since r²SCAN would spread it out, and moves with the valence-band top from r²SCAN to HSE06.", "At a charge of −4, one N atom nearby moves 1.2 Å away from the site, and then has 1 C at 1.18 Å, while 2 other N atoms move 0.6 Å. At a charge of −2, one N atom nearby moves 1.5 Å, and then has 1 C at 1.21 Å and 1 N at 1.39 Å. At a charge of 0, one N atom nearby moves 1.9 Å, into the empty site, and then has 2 N at 1.33 to 1.37 Å. At a charge of +1, with one unpaired electron and 55% of the atoms' spin on one N, one N atom nearby moves 2.3 Å, into the empty site, and then has 3 N at 1.41 Å. At a charge of +2, one N atom nearby moves 2.4 Å, into the empty site, and then has 3 N at 1.35 Å. At a charge of −3 the defect has the localised hole. 49% of its orbital is on one N, with 42% on another N nearby. The first N's bond to C, of 1.18 Å, lengthens by 0.02 Å.", "By these energies the crystal can't form from N₂ at 1000 K and 1 bar (−1.03 eV for N), so, of the growths that its competing phases allow, the one that needs the least of that gas is taken, whether or not it is the best. These energies put the crystal 82 meV per atom above its competing phases of other formulas, so it is taken as level with them, which narrows the chemical potentials' range or fixes them.", "At a charge of −1 the defect can capture a hole from the valence-band top, which frees 2.92 eV. The atoms then move, by 3.4 amu^½ Å in mass-weighted distance, and give 1.05 eV to phonons, so the emission peaks at 1.87 eV. Of that relaxation, 0.24 eV is the correction for the cell's size, mostly for the ions' polarisation beyond it. The motion and its forces are only those within the cell. By the forces that set off that motion, the phonons' mean energy is 94 meV, and so the Huang–Rhys factor is 11. That makes the band 0.74 eV wide at half its height in the cold, and 0.76 eV at 300 K. The two states' parabolas cross 0.84 eV up, which is the classical barrier to capture without light. Any error in HSE06's gap passes into these energies. This capture is at the level (0/−1), 2.92 eV above the valence-band top and 2.85 eV below the conduction-band bottom. That isn't among the levels above, since the state at a charge of −1 misses being stable by 0.23 eV where it comes nearest. In that state, with one unpaired electron and 77% of the atoms' spin on one N, one N atom nearby moves 1.7 Å, into the empty site, and then has 2 N at 1.43 Å. Stiff modes rule the phonons' mean energy, and far softer ones the atoms' motion, so that Huang–Rhys factor can't be trusted. The hole is taken from its band's edge, though by this method it first traps itself in this crystal, by 0.30 eV, which would lower the zero-phonon line by as much. In our tests in GaN, this method's emission peaks were 0.15 to 0.9 eV too low.", "By this method a hole also traps itself in the perfect crystal, by 0.30 eV, so no more than the rest of its depth binds it to the defect.", "These numbers aren't settled, and are only for information. Counted from the valence-band top, the runs put the level (−2/−3) at 3.52 eV.", "With the Fermi level less than 0.81 eV below the conduction-band bottom its energy is below zero, so it would form until it had pushed the Fermi level back. No growth is in equilibrium with so unstable a crystal. Its own atoms' chemical potentials are on average 0.08 eV higher than those that are used, and one element's may be many times that, which would shift the formation energies, but not the levels.", "The size correction reaches 5.2 eV in the first supercell, so the energy at a charge of −4 is less sure. By this method, the last electron at a charge of −4 is bound hardly more deeply, if at all, than one that traps itself in the perfect crystal, which gains 1.38 eV with its self-interaction avoided. So it may belong or pass to the host, and that charge may not be stable. At a charge of +1 and +2 it has in effect become N on Si's site beside a vacancy of N. No barrier to that change was calculated, so a plain vacancy may persist, with other levels. Only the nearest neighbours are listed, so longer bonds may be left out. HSE06 often makes so wide a gap too narrow, by a few tenths of an eV or, in the widest, by over 2 eV, so levels may lie further from one edge or both than is given, and one just inside the true gap may be missed. The edges' error also passes into the formation energies of charged states, and of those with a shallow or localised carrier."]}, "run_times": {"this_property": ["Our DFT code, r²SCAN single point (14 atoms, 75 k-points): 8 s on 4 vCPUs (AMD EPYC).", "Our DFT code, HSE06 single point with band energies (14 atoms, 36 k-points, bands at 5 k-points): 26 s on 16 vCPUs (AMD EPYC).", "Our DFT code, r²SCAN single point with band energies (14 atoms, 144 k-points, bands at 4 k-points): 12 s on 4 vCPUs (AMD EPYC).", "Our DFT code, r²SCAN DFPT Γ-point phonons, permittivity and Born charges with their ground state (14 atoms, 75 k-points, further k-points of its own for the field's response): 12 s on 16 vCPUs (AMD EPYC).", "pydefect, finite-size charge corrections, 65 runs: 2 to 6 s each on 4 vCPUs, summing to 2.6 min.", "Its runs, timed or not, include those on the perfect crystal, and any on an element, but not those behind its hull of competing phases."]}}